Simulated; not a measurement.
{"material": "amorphous SiO₂/largely crystalline HfO₂ with an oxide layer of 75% B and 25% Ba", "family": "dipole layers between amorphous silica and largely crystalline hafnia", "design": {"dopant": "B", "codopant": "Ba", "share": 25}, "added_cations_1e14_per_cm2": {"B": 5.44, "Ba": 1.81}, "method": "Learned potentials made this structure. NEP89 quenched the two films, and PET-MAD relaxed them, and then, with every mass set to 25 u, melted the middle of the stack at 5000 K, held it at 3200 K for 4.5 ps, cooled it to 1400 K in 9 ps and then to 100 K, and relaxed it. r²SCAN at 500 eV (PAW, Γ point, dipole correction) then relaxed it for up to 12 steps, towards 0.12 eV/Å. Atoms tagged 0 stayed where the potentials put them, and those tagged 2 moved as one body. The undoped stacks' and crystalline oxides' values were calculated beforehand in the DFT code, with the same PAW files. A threshold shift is the vacuum step of a blank, which is the same stack with a layer of HfO₂, less this stack's.", "check_against_measurements": "This method missed its check: for six elements, differences between mean shifts were 0.32 V off, where 0.25 was allowed and predicting no change gives 0.44. That supports a large change's direction, and not its size. The other quantities are unchecked. No measured shift was compared for B. No measured shift was compared for Ba.", "limits": "There is no silicon channel, gate metal or fixed charge, and the layer was put at the interface by hand. The potentials have no explicit long-range electrostatics. PET-MAD's energies favour large dipoles more than r²SCAN's do, so it probably exaggerates differences between layers. The slab's free faces can set its gap. The melt's height is fixed by an assumed volume for each oxide, which the added thickness mostly repeats.", "note": "This is one small glass. Its step scatters from glass to glass by 0.6 to 1.2 V, depending on the layer, so only the mean of many is a prediction. A state's shares are as the DFT code divides it among the atoms, and another division would give other shares.", "zero_of_the_shifts": "The blank only adds HfO₂ to HfO₂, which should shift nothing, yet its vacuum step lies 0.26 ± 0.05 V from that of the stack with no layer, for an unknown cause. So the zero of these shifts is unsure by about that much, and those from the blank were mostly more negative than the measured ones.", "threshold_shift_of_all_cells_V": {"mean": -0.662, "standard_error": 0.083, "cells": 128, "mean_from_the_stack_with_no_layer": -0.397}, "r2SCAN": {"vacuum_step_hafnia_less_silica_eV": -0.256, "slab_gap_eV": 4.136, "highest_filled_state_shares": {"Si": 0.0, "O": 0.96, "Hf": 0.04, "B": 0.0, "Ba": 0.0}, "lowest_empty_state_shares": {"Si": 0.03, "O": 0.47, "Hf": 0.48, "B": 0.01, "Ba": 0.01}, "threshold_shift_V": -1.523, "largest_force_left_eV_per_angstrom": 0.117, "dopants": {"B": {"effective_coordination_number": 2.98, "oxygen_bond_angstrom": 1.37, "share_of_its_oxygens_on_Si": 0.38, "share_of_its_oxygens_on_Hf": 0.5}, "Ba": {"effective_coordination_number": 7.23, "oxygen_bond_angstrom": 2.848, "share_of_its_oxygens_on_Si": 0.31, "share_of_its_oxygens_on_Hf": 0.69}}, "Si_O_Si_bridges": 44, "oxygens_on_one_Si": 8, "O_O_bonds": 0}, "structure_from_the_learned_potentials": {"cell_angstrom": [10.5, 10.5, 29.0], "elements": "Si O O Si O O O O O O O O O O Si O O O O Si O Si O Si O O O Si O O Si O Si Si O O O O O Si O O Si Si Si Si Si O O O O O O Si Si O O O Si Si Si Si O O O O O O Si Si O O O O O Hf O O Hf Hf O O O Hf Hf O Hf O Hf O O Hf O O O O O O O O O O Hf Hf O Hf O Hf Hf Hf O O Hf O O O O O O O O Hf O O O O O O Hf O O Hf O Hf Hf O Hf O Hf Hf Hf O O O O B O B O Ba Ba O O B O B B O O O O B O", "tags": "0110000011001011011111110101001001100110111010111110011011000011000001101222211212122212221112222212212111211111211122111211212112221111222121221111111111111111111", "positions_angstrom": [[5.218, 5.362, 8.063], [1.458, 6.17, 11.194], [8.32, 3.683, 9.516], [4.324, 3.213, 6.174], [1.137, 1.319, 5.99], [6.629, 0.207, 6.192], [0.399, 10.289, 8.144], [4.559, 6.758, 7.504], [3.103, 4.167, 10.018], [3.734, 2.06, 11.862], [2.836, 3.386, 5.532], [2.194, 7.564, 6.72], [0.834, 8.208, 9.993], [7.838, 1.337, 8.31], [1.79, 3.374, 9.407], [9.464, 6.157, 10.065], [4.456, 1.588, 6.303], [9.116, 9.424, 9.848], [1.97, 9.138, 18.024], [0.757, 4.802, 13.511], [5.324, 5.474, 9.652], [4.693, 9.527, 9.475], [6.196, 2.056, 10.343], [8.84, 6.728, 12.964], [0.028, 6.51, 5.571], [10.086, 10.353, 12.227], [10.154, 7.907, 7.725], [0.135, 7.001, 10.817], [5.563, 3.87, 5.298], [4.366, 4.037, 7.596], [2.135, 2.234, 11.954], [4.326, 9.26, 6.351], [7.028, 4.199, 6.0], [9.495, 4.78, 9.168], [9.972, 7.608, 12.172], [3.38, 8.829, 8.716], [7.637, 2.713, 6.208], [5.975, 8.567, 9.988], [5.983, 1.574, 12.988], [1.472, 2.885, 6.268], [3.899, 5.988, 11.849], [7.542, 9.653, 11.842], [6.593, 8.371, 11.546], [0.607, 7.782, 6.402], [2.535, 6.697, 12.289], [0.201, 0.11, 6.523], [8.86, 10.324, 11.187], [7.443, 7.034, 12.066], [1.596, 0.989, 12.8], [5.332, 3.963, 11.746], [0.769, 2.262, 15.419], [1.792, 2.91, 7.86], [9.182, 0.542, 6.211], [4.37, 4.854, 10.806], [7.717, 2.154, 9.712], [9.522, 5.233, 7.621], [9.727, 5.191, 12.965], [1.598, 2.133, 10.43], [10.381, 8.952, 8.957], [7.81, 1.194, 6.708], [5.103, 0.162, 6.744], [3.623, 8.076, 7.29], [0.444, 4.224, 9.562], [8.653, 1.374, 10.779], [5.194, 0.178, 8.352], [0.514, 9.245, 5.687], [6.644, 5.122, 7.295], [0.252, 3.848, 5.795], [9.777, 5.136, 6.034], [5.344, 2.339, 11.741], [1.771, 6.131, 13.634], [8.309, 4.967, 5.312], [3.427, 7.757, 16.126], [5.413, 8.43, 21.877], [5.414, 5.711, 21.693], [1.916, 6.965, 23.275], [1.915, 5.712, 21.693], [8.697, 6.974, 14.516], [5.617, 7.556, 19.861], [5.411, 1.71, 23.266], [2.72, 6.272, 18.374], [3.661, 0.417, 23.631], [4.497, 0.268, 18.564], [7.162, 9.548, 22.163], [0.163, 4.303, 22.181], [1.91, 3.185, 21.884], [5.865, 1.028, 14.896], [7.16, 2.857, 23.701], [8.91, 1.71, 23.269], [8.913, 3.188, 21.888], [0.316, 1.768, 19.468], [5.5, 3.842, 19.53], [4.122, 4.466, 16.248], [7.162, 8.112, 23.697], [1.906, 0.462, 21.68], [8.917, 5.716, 21.699], [8.91, 0.463, 21.68], [1.915, 8.432, 21.877], [6.336, 6.256, 16.226], [0.16, 2.857, 23.702], [5.411, 0.459, 21.679], [0.516, 0.285, 16.73], [3.663, 4.3, 22.173], [3.856, 9.501, 17.17], [5.288, 5.762, 18.857], [4.404, 6.3, 17.003], [3.664, 8.114, 23.696], [1.839, 7.891, 19.585], [8.92, 2.556, 19.649], [1.738, 4.651, 19.057], [8.502, 9.184, 16.585], [3.502, 4.034, 19.99], [5.414, 6.964, 23.276], [8.619, 0.716, 18.68], [5.36, 3.083, 17.74], [7.771, 0.314, 14.911], [7.16, 0.415, 23.636], [3.666, 5.668, 23.648], [4.007, 9.873, 10.934], [6.777, 9.323, 20.033], [4.26, 0.072, 15.538], [3.664, 9.548, 22.159], [6.804, 2.152, 19.806], [7.576, 7.079, 19.155], [7.164, 5.669, 23.653], [7.37, 4.507, 20.134], [8.914, 8.435, 21.885], [0.276, 9.181, 20.03], [0.016, 0.102, 18.649], [5.413, 3.184, 21.882], [0.171, 5.669, 23.656], [1.91, 1.71, 23.268], [5.785, 2.917, 15.463], [6.409, 0.424, 18.945], [7.511, 7.505, 17.174], [9.099, 6.353, 17.255], [0.165, 9.55, 22.161], [0.158, 0.415, 23.636], [8.916, 6.967, 23.281], [9.03, 5.619, 19.237], [7.162, 4.302, 22.178], [3.748, 8.307, 20.093], [3.661, 2.858, 23.697], [0.168, 8.113, 23.695], [0.275, 0.088, 14.473], [5.034, 3.492, 16.475], [5.426, 8.194, 17.853], [0.955, 3.495, 16.023], [0.568, 4.529, 15.138], [8.189, 4.453, 15.616], [0.529, 7.872, 15.752], [0.45, 6.411, 19.265], [10.444, 4.183, 20.083], [0.546, 0.91, 15.563], [5.226, 8.49, 12.453], [0.46, 0.335, 13.131], [4.025, 8.914, 11.937], [8.801, 3.841, 18.143], [1.336, 3.786, 17.284], [1.531, 3.601, 12.713], [2.854, 8.292, 12.369], [7.748, 10.236, 16.139], [6.656, 0.186, 16.889]]}, "structure_after_r2SCAN": {"cell_angstrom": [10.5, 10.5, 29.0], "elements": "Si O O Si O O O O O O O O O O Si O O O O Si O Si O Si O O O Si O O Si O Si Si O O O O O Si O O Si Si Si Si Si O O O O O O Si Si O O O Si Si Si Si O O O O O O Si Si O O O O O Hf O O Hf Hf O O O Hf Hf O Hf O Hf O O Hf O O O O O O O O O O Hf Hf O Hf O Hf Hf Hf O O Hf O O O O O O O O Hf O O O O O O Hf O O Hf O Hf Hf O Hf O Hf Hf Hf O O O O B O B O Ba Ba O O B O B B O O O O B O", "tags": "0110000011001011011111110101001001100110111010111110011011000011000001101222211212122212221112222212212111211111211122111211212112221111222121221111111111111111111", "positions_angstrom": [[5.218, 5.362, 8.063], [1.43, 6.187, 11.162], [8.314, 3.695, 9.51], [4.324, 3.213, 6.174], [1.137, 1.319, 5.99], [6.629, 0.207, 6.192], [0.399, 10.289, 8.144], [4.559, 6.758, 7.504], [3.084, 4.154, 10.005], [3.683, 2.038, 11.765], [2.836, 3.386, 5.532], [2.194, 7.564, 6.72], [0.79, 8.247, 10.046], [7.838, 1.337, 8.31], [1.769, 3.37, 9.403], [9.45, 6.17, 10.053], [4.456, 1.588, 6.303], [9.044, 9.415, 9.744], [1.967, 8.861, 17.727], [0.708, 4.741, 13.44], [5.318, 5.451, 9.654], [4.686, 9.525, 9.468], [6.117, 2.138, 10.19], [8.741, 6.67, 12.923], [0.028, 6.51, 5.571], [10.152, 10.318, 11.976], [10.154, 7.907, 7.725], [0.094, 7.016, 10.843], [5.563, 3.87, 5.298], [4.366, 4.037, 7.596], [2.09, 2.189, 11.894], [4.326, 9.26, 6.351], [7.028, 4.199, 6.0], [9.488, 4.789, 9.17], [9.907, 7.58, 12.205], [3.38, 8.829, 8.716], [7.637, 2.713, 6.208], [5.947, 8.537, 9.946], [5.964, 1.366, 12.72], [1.472, 2.885, 6.268], [3.875, 5.962, 11.829], [7.55, 9.573, 11.795], [6.575, 8.32, 11.491], [0.607, 7.782, 6.402], [2.516, 6.67, 12.27], [0.201, 0.11, 6.523], [8.811, 10.299, 11.098], [7.397, 6.958, 11.947], [1.59, 0.939, 12.749], [5.29, 3.911, 11.752], [0.482, 2.116, 15.212], [1.792, 2.91, 7.86], [9.182, 0.542, 6.211], [4.357, 4.823, 10.801], [7.674, 2.179, 9.683], [9.522, 5.233, 7.621], [9.676, 5.172, 12.927], [1.549, 2.098, 10.372], [10.381, 8.952, 8.957], [7.81, 1.194, 6.708], [5.103, 0.162, 6.744], [3.623, 8.076, 7.29], [0.436, 4.234, 9.558], [8.533, 1.362, 10.783], [5.194, 0.178, 8.352], [0.514, 9.245, 5.687], [6.644, 5.122, 7.295], [0.252, 3.848, 5.795], [9.777, 5.136, 6.034], [5.29, 2.288, 11.624], [1.73, 6.061, 13.581], [8.309, 4.967, 5.312], [3.386, 7.472, 15.814], [5.422, 8.139, 21.54], [5.423, 5.42, 21.356], [1.925, 6.674, 22.938], [1.924, 5.421, 21.356], [8.43, 6.911, 14.447], [5.665, 7.306, 19.472], [5.42, 1.419, 22.929], [2.708, 6.008, 18.08], [3.67, 0.126, 23.294], [4.515, -0.003, 18.24], [7.171, 9.257, 21.826], [0.172, 4.012, 21.844], [1.919, 2.894, 21.547], [5.804, 0.751, 14.622], [7.168, 2.566, 23.363], [8.919, 1.419, 22.932], [8.921, 2.897, 21.551], [0.268, 1.48, 19.274], [5.505, 3.603, 19.196], [3.958, 4.198, 15.926], [7.171, 7.821, 23.36], [1.915, 0.171, 21.343], [8.926, 5.425, 21.362], [8.918, 0.172, 21.343], [1.924, 8.141, 21.54], [6.283, 5.828, 15.914], [0.169, 2.566, 23.365], [5.42, 0.168, 21.342], [0.568, 0.118, 16.518], [3.671, 4.009, 21.836], [3.856, 9.212, 16.885], [5.268, 5.51, 18.538], [4.373, 6.009, 16.688], [3.673, 7.823, 23.358], [1.851, 7.625, 19.298], [8.888, 2.309, 19.345], [1.749, 4.407, 18.823], [8.441, 8.987, 16.322], [3.521, 3.765, 19.673], [5.422, 6.673, 22.939], [8.599, 0.481, 18.352], [5.348, 2.914, 17.384], [7.764, 0.128, 14.61], [7.168, 0.124, 23.299], [3.675, 5.378, 23.311], [4.002, 9.86, 10.926], [6.82, 9.04, 19.696], [4.23, -0.242, 15.225], [3.672, 9.257, 21.822], [6.772, 1.894, 19.468], [7.575, 6.8, 18.666], [7.173, 5.378, 23.316], [7.399, 4.234, 19.779], [8.923, 8.144, 21.548], [0.269, 8.891, 19.718], [-0.02, -0.146, 18.399], [5.422, 2.893, 21.544], [0.18, 5.378, 23.319], [1.918, 1.419, 22.93], [5.6, 2.643, 15.103], [6.421, 0.153, 18.639], [7.557, 7.153, 16.626], [9.14, 6.017, 16.865], [0.173, 9.259, 21.824], [0.167, 0.124, 23.299], [8.925, 6.676, 22.944], [9.024, 5.365, 18.852], [7.171, 4.011, 21.841], [3.78, 8.058, 19.712], [3.669, 2.567, 23.36], [0.176, 7.822, 23.358], [0.181, -0.076, 14.276], [4.908, 3.257, 16.135], [5.446, 7.919, 17.45], [0.849, 3.292, 15.858], [0.53, 4.396, 15.031], [8.089, 3.966, 15.381], [0.623, 7.607, 15.7], [0.433, 6.175, 18.932], [10.423, 3.931, 19.742], [0.441, 0.744, 15.366], [5.227, 8.465, 12.424], [0.447, 0.242, 12.976], [4.019, 8.885, 11.92], [8.801, 3.538, 17.787], [1.328, 3.482, 17.09], [1.469, 3.562, 12.611], [2.85, 8.261, 12.345], [7.73, 10.049, 15.844], [6.632, 0.042, 16.567]]}, "run_times": ["melt and quench of 2 cells with the learned potential PET-MAD, 64 runs (163 atoms): 2,264 to 5,945 s each on 4 vCPUs (AMD EPYC, Intel Xeon).", "r²SCAN relaxation, 128 runs (163 atoms): 100 to 1,123 s each on 16 vCPUs (AMD EPYC, Intel Xeon).", "HSE06 single point, 4 runs (163 atoms): 363 to 443 s each on 16 vCPUs (AMD EPYC)."]}